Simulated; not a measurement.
{"formula": "Gd2YIrAu2In3", "space_group": "Amm2", "property": "electric field gradients and quadrupole couplings", "method": {"name": "r²SCAN", "program": "dft", "known_error": "These runs use the DFT code's usual PAW data, as the ground state did."}, "notes": ["The gradients are for atoms at rest. Vzz is the tensor's principal value of largest size. A coupling is the size of eQVzz/h, for the isotope's tabulated quadrupole moment Q (Stone, IAEA, INDC(NDS)-0833, 2021). A site's number counts its element's sites in the structure's order.", "Spin–orbit coupling is left out, which can move the gradients at and beside Gd, Ir, Au and In. In our tests it moved some heavy elements' by next to nothing, and Bi's in Bi₂Se₃ by over half.", "The gradient at Gd is less sure than the known error says: in our tests on three metals, Gd's was 0.4 to 1.6 times the measured one.", "The gradients are those of the magnetic state, whose order, uneven filling of the orbitals or slight distortion can give a site a gradient or an asymmetry that the structure's symmetry forbids. Where it makes a site's atoms differ, the largest is given. An NQR line leaves out the hyperfine field of that order, which would split it.", "The remaining notes are on the crystal's structure and ground state.", "r²SCAN can choose the wrong magnetic order in a metal."], "caution": "Some of these results are doubtful; see the notes after them.", "values": {"sites": {"Gd": {"Vzz_1e21_V_per_m2": 2.66, "asymmetry": 0.82, "isotope": "155Gd", "quadrupole_coupling_size_MHz": 81.7, "highest_NQR_line_MHz": 45.2}, "Y": {"Vzz_1e21_V_per_m2": 1.22, "asymmetry": 0.42}, "Ir": {"Vzz_1e21_V_per_m2": 14.0, "asymmetry": 0.47, "isotope": "191Ir", "quadrupole_coupling_size_MHz": 275, "highest_NQR_line_MHz": 143}, "Au": {"Vzz_1e21_V_per_m2": 27.9, "asymmetry": 0.13, "Vzz_axis": "along a", "isotope": "197Au", "quadrupole_coupling_size_MHz": 368, "highest_NQR_line_MHz": 185}, "In1": {"Vzz_1e21_V_per_m2": -2.56, "asymmetry": 0.11, "isotope": "115In", "quadrupole_coupling_size_MHz": 47.7, "highest_NQR_line_MHz": 7.94}, "In2": {"Vzz_1e21_V_per_m2": -1.99, "asymmetry": 0.58, "isotope": "115In", "quadrupole_coupling_size_MHz": 37.1, "highest_NQR_line_MHz": 6.01}}}, "structure": {"cell": {"a": 4.005, "b": 13.252, "c": 7.673}, "sites": [["Gd", "4d", 0, 0.1993, 0], ["Y", "2a", 0, 0, 0.4028], ["Ir", "2a", 0, 0, 0.8026], ["Au", "4e", 0.5, 0.1662, 0.3014], ["In", "2b", 0.5, 0, 0.0536], ["In", "4e", 0.5, 0.1252, 0.6746]], "relaxed_in": "r²SCAN", "starting_structure": "a calculated one from the Open Quantum Materials Database"}, "ground_state": {"method": "r²SCAN", "program": "dft", "energy_above_hull_meV_per_atom": 0, "magnetic_order": "antiferromagnetic"}, "notes_on_the_results": {"notes": ["By Löwdin's projections in the DFT code, Au's d orbitals hold 9.55 electrons, and dxy + dx²−y² − (dxz + dyz)/2 − dz² is −0.01, with z along the axis of Vzz. These counts move charge from anions to cations, so they compare only between sites with like neighbours, and to about 0.03 electron. A positive imbalance makes Vzz more positive, but uneven p orbitals, which aren't counted, often outweigh it.", "The gradient at Au is less sure than the known error says. Those of linear gold(I) were 11 to 38% too small, and those of square-planar gold(III) up to 1.9 mm/s off, most of all where the measured one is near zero.", "The gradient at Ir is less sure than the known error says.", "At Gd, Y, Ir, In1 and In2, a coarser mesh of k-points may change the gradient by up to a quarter, or by 0.04 × 10²¹ V/m² where it is small.", "Where the asymmetry is near 1, Vzz's sign and axis say little."]}, "run_times": {"this_property": ["r²SCAN single point with electric field gradients (18 atoms, 576 k-points, spin-polarised): 5.5 min on 16 vCPUs (Intel Xeon).", "r²SCAN single point with electric field gradients on a coarser k-mesh as a check (18 atoms, 240 k-points, spin-polarised): 4.8 min on 16 vCPUs (Intel Xeon).", "r²SCAN single point (18 atoms, 240 k-points, spin-polarised): 10 min on 16 vCPUs (Intel Xeon).", "Together these used 5.6 vCPU-hours."]}}